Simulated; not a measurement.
{"formula": "UVO5", "space_group": "Pbcm", "property": "Bader charges", "method": {"name": "r²SCAN+U (U = 1 eV on uranium and 1 eV on V), with Bader's analysis of the density", "program": "our DFT code", "known_error": "In our tests on over 100 crystals, our DFT code's and VASP's mean charges of an element differed by 0.01 e in the median, and by about 0.3 e at most, in perchlorates, where our DFT code's match a calculation with all the electrons."}, "notes": ["Sites are numbered by element in the order of the structure's list, and are given only where an element's atoms differ by 0.05 e or more.", "A Bader charge is not an oxidation state: in a salt it's usually smaller, and in an alloy it also counts how the atoms share the space.", "Our own script averages the atoms' charges, and gives any maximum of the density on a bond between two like atoms of a non-metal or metalloid to those atoms.", "The values leave out spin–orbit coupling.", "The remaining notes are on the crystal's structure and ground state.", "The ground state's moments on uranium are the spins alone, without the orbital moments that spin–orbit coupling brings. The real moments on uranium, and their order, may be quite different, or they may vanish.", "In our tests on UO₂, CeO₂ and CeF₃, the gap in r²SCAN+U was about 1 to 3 eV too narrow (against the measured gaps in Chen and Kaltsoyannis, J. Phys. Chem. C 126, 11426, 2022; Lukens et al., Chemical Science, 2023; and Itoh et al., Journal of Luminescence, 2009).", "With spin–orbit coupling a gap in r²SCAN+U is usually too narrow, so it needn't be nearer the real one than the gap without.", "r²SCAN+U can choose the wrong magnetic order, or give one to a crystal that really has none."], "caution": "The crystal's structure or ground state is in some doubt; see the notes after the results.", "values": {"mean_charges_e": {"U": 2.93, "V": 2.35, "O": -1.06}, "charges_of_unlike_sites_e": {"O1": -0.77, "O2": -1.12, "O3": -1.09, "O4": -1.15}, "mean_basin_volumes_Å3": {"U": 14.9, "V": 6.6, "O": 14.2}}, "structure": {"cell": {"a": 4.14, "b": 12.382, "c": 7.207}, "sites": [["U", "4d", -0.0139, 0.026, 0.25], ["V", "4c", 0.1173, 0.25, 0], ["O", "4c", 0.4995, 0.25, 0], ["O", "4d", -0.025, 0.7171, 0.25], ["O", "4d", 0.513, 0.526, 0.25], ["O", "8e", -0.0176, 0.6037, 0.541]], "relaxed_in": "r²SCAN+U (U = 1 eV on uranium and 1 eV on V)", "starting_structure": "a measured one from the Crystallography Open Database"}, "ground_state": {"method": "r²SCAN+U", "program": "our DFT code", "energy_above_hull_meV_per_atom": 0, "magnetic_order": "antiferromagnetic"}, "notes_on_the_results": {"notes": ["The remaining notes are on the crystal's structure and ground state.", "The ground state's band edges weren't searched for again with spin–orbit coupling, so its gap with that may be too wide."]}, "run_times": {"this_property": ["Our DFT code, r²SCAN+U single point with Bader charges (56 atoms, 75 k-points, spin-polarised): 1.8 min on 16 vCPUs (AMD EPYC)."]}}